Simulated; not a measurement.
{"formula": "BaCoZn3", "space_group": "Pm-3m", "property": "relaxed structure and formation energy", "method": {"name": "r²SCAN", "program": "dft", "known_error": "On magnetic metals in our tests, it missed measured formation enthalpies by 0.08 eV per atom and volumes by 2% on average. Its competing phases and elements may have used any of our builds. Put on one zero, their energies agreed within 0.13 meV per atom in nine of ten, but about one magnetic run in fifty ended in another state."}, "notes": ["A learned potential took the relaxation's first steps, and DFT finished it. No distortion of lower symmetry was looked for, except any that an order of spins or orbitals brings, so the crystal may be unstable against one.", "The hull is built from a list of measured and predicted phases of these elements, in the same method. Most of those were relaxed by a learned potential and then loosely by DFT, which in a few left the potential's cell as it was.", "In our tests the cohesive energies of 22 transition metals missed by 0.4 eV per atom on average, and a compound carries its elements' errors in proportion.", "The states at the Fermi level are averaged over about 0.1 eV.", "The formation energy is relative to bcc Ba, ferromagnetic fcc Co (lower in r²SCAN than its usual form) and hcp Zn.", "Our list of phases has no other structure of this formula, so none was compared.", "r²SCAN puts the magnetic metals Cr, Fe and Co too low in energy beside many of their compounds, so one that has been made can seem unstable, most of all where that element is among its competing phases. In our tests, the formation energies of CoSb, Co₂P, Zr₂Co, HfCo₂, FeGe, FeSi and Cr₃Si lay about 0.1 to 0.2 eV per atom above measured ones, but those of Pt's alloys with Cr or Fe (CrPt₃, FePt, FePt₃ and Fe₃Pt) lay about as far below.", "r²SCAN can give a metal moments that are too large, or that the real one lacks, and can choose the wrong order."], "structure": {"cell": {"a": 4.724}, "sites": [["Ba", "1a", 0, 0, 0], ["Co", "1b", 0.5, 0.5, 0.5], ["Zn", "3c", 0, 0.5, 0.5]], "relaxed_in": "r²SCAN", "before_relaxation": {"source": "a calculated one from the Alexandria database", "space_group": "Pm-3m", "cell": {"a": 4.779}, "sites": [["Ba", "1a", 0, 0, 0], ["Co", "1b", 0.5, 0.5, 0.5], ["Zn", "3c", 0, 0.5, 0.5]]}}, "values": {"formation_energy_eV_per_atom": -0.063, "energy_above_hull_meV_per_atom": 132, "cohesive_energy_eV_per_atom": 2.3, "band_gap_eV": 0.0, "states_at_fermi_level_per_eV_per_atom": 0.55, "unenhanced_sommerfeld_coefficient_mJ_per_K2_per_mol_of_atoms": 1.3, "density_g_per_cm3": 6.18, "volume_Å3_per_atom": 21.08, "magnetic_order": "antiferromagnetic", "kind_of_order_is_decided_in_this_method": true, "net_moment_μB_per_formula_unit": 0.0, "dimensions_of_bonding": 3, "is_polar": false, "nearest_neighbours_Å": {"Co–Zn": 2.36, "Ba–Zn": 3.34}, "neighbours": {"Ba": "12 Zn at 3.34 Å [cuboctahedron]", "Co": "6 Zn at 2.36 Å [octahedron]", "Zn": "2 Co at 2.36 Å (180° apart), 4 Ba at 3.34 Å and 8 Zn at 3.34 Å"}, "lowest_mixture_of_other_formulas": [{"formula": "BaZn5", "space_group": "Cmcm", "share_of_atoms": 0.514, "formation_energy_eV_per_atom": -0.26, "structure_is_from": "the Materials Project"}, {"formula": "Ba2Zn3", "space_group": "Immm", "share_of_atoms": 0.286, "formation_energy_eV_per_atom": -0.215, "structure_is_from": "Alexandria"}, {"formula": "Co", "share_of_atoms": 0.2}], "energy_above_that_mixture_meV_per_atom": 132}, "run_times": {"relaxation_and_ground_state": ["The learned potential PET-OMat, first guess at the structure, which DFT may not use (5 atoms): 7 s on 4 vCPUs (Intel Xeon).", "r²SCAN single point, 12 runs: from 5 s (5 atoms, 5×5×5 k-mesh, spin-polarised) to 18 s (10 atoms, 216 k-points, spin-polarised, light settings) on 4 vCPUs (Intel Xeon), summing to 2.0 min.", "r²SCAN relaxation, 2 runs (5 atoms, 500 k-points, spin-polarised): 12 s (4 steps) and 14 s (2 steps) on 4 vCPUs (Intel Xeon).", "r²SCAN single point (10 atoms, 432 k-points, spin-polarised): 22 s on 16 vCPUs (AMD EPYC).", "r²SCAN single point with band energies (10 atoms, 432 k-points, bands at 45 k-points, spin-polarised): 9 s on 16 vCPUs (Intel Xeon).", "Together these used 19 vCPU-minutes."]}}